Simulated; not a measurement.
{"formula": "Mn2CrSi", "space_group": "Fm-3m", "property": "magnetic moments under pressure", "method": {"name": "r²SCAN, from cells of slightly less and more volume with the shape and atoms relaxed, at 0 K", "program": "dft", "known_error": "In our tests of r²SCAN on three strongly magnetic metals, the net moment's fall with pressure was within 12% of the measured one in two of them, but three times too small in YFe₂, and in 29 crystals whose d ln m/d ln V was 1 or more, another meta-GGA found no magnetic order in half, and typically differed by a factor of two in the rest."}, "notes": ["r²SCAN can give V, Cr or Mn moments that are too large, or that the real metal lacks, and may then make it far too soft. In one test, on ten metals in which a third or more of the atoms were of those elements and had at least 1 μB, three bulk moduli were 24 to 43% below the measured ones, and the rest within 18%.", "The remaining notes are on the crystal's structure and ground state.", "r²SCAN puts the magnetic metals Cr, Fe and Co too low in energy beside many of their compounds, so one that has been made can seem unstable, most of all where that element is among its competing phases.", "r²SCAN can give a metal moments that are too large, or that the real one lacks, and can choose the wrong order.", "r²SCAN's large moments on Mn made several metals' volumes over 5% too large in our tests."], "caution": "Some of these results are doubtful; see the notes after them.", "values": {"log_moment_slope_with_log_volume": 1.09, "hydrostatic_bulk_modulus_GPa": 74.7}, "structure": {"cell": {"a": 6.005}, "sites": [["Mn", "8c", 0.25, 0.25, 0.25], ["Cr", "4a", 0, 0, 0], ["Si", "4b", 0.5, 0.5, 0.5]], "relaxed_in": "r²SCAN", "starting_structure": "a calculated one from the Alexandria database"}, "ground_state": {"method": "r²SCAN", "program": "dft", "energy_above_hull_meV_per_atom": 142, "magnetic_order": "ferrimagnetic"}, "notes_on_the_results": {"notes": ["With 2% less and more volume (steps of 0.02 in ln V), and the shape and atoms relaxed, in the same magnetic order, the pressure changes by +1.52 and −1.47 GPa, which is a bulk modulus of 74.7 GPa.", "The integral of the spin density's size, which is 2.71 μB per atom, changes by −2.26% when squeezed and by +2.11% when stretched, so d ln m/d ln V is 1.09. The net moment changes by −0.084 and +0.065 μB per formula unit.", "In this method a strain lowers the structure's energy, so it is mechanically unstable, and these results are for it with its symmetry kept."]}, "run_times": {"this_property": ["r²SCAN relaxation in a fixed cell, 3 runs (4 atoms, 16×16×16 k-mesh, spin-polarised, 1 step): 7 to 10 s each on 16 vCPUs (AMD EPYC), summing to 27 s."]}}